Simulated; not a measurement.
{"formula": "CdSO4·H2O", "space_group": "P2_1/c", "property": "point defect", "of": {"defect": "interstitial H"}, "method": {"name": "r²SCAN supercell at one k-point, searched from several starting structures in PBEsol, corrected for its size, and set against HSE06's band edges", "program": "VASP 6.6.1, with our DFT code for the band edges and the permittivity, and pydefect 0.10.1 for the correction", "known_error": "Hydrogen's levels were 0.07 eV from measured ones on average in eight semiconductors, though in wide gaps it came out deep where a shallow state is also seen; formation energies were 0.5 eV off for Schottky and Frenkel pairs, nearly all in halides, and a like calculation of neutral oxygen vacancies was 0.8 eV off."}, "notes": ["Only its likeliest places were calculated, so a lower one may have been missed. Only the nearest neighbours are listed, so longer bonds may be left out. HSE06 often makes so wide a gap too narrow, by a few tenths of an eV or, in the widest, by over 2 eV, so levels may lie further from one edge or both than is given, and one just inside the true gap may be missed. The edges' error also passes into the formation energies of charged states, and of those with a shallow or localised carrier.", "The remaining notes are on the crystal's structure and ground state.", "The gap in r²SCAN is typically 20 to 30% too narrow, by our tests."], "values": {"host_band_gap_eV": 5.62, "stable_charges": [1, -1], "transition_levels": [{"charges": "+1/-1", "above_valence_band_eV": 4.09, "below_conduction_band_eV": 1.53}], "formation_energy_with_fermi_level_at_valence_band_top_eV": {"+1": -1.94, "-1": 6.24}, "formation_energy_with_fermi_level_in_mid_gap_eV": 0.88, "growth_for_these_energies": {"favours_the_defect": "most", "chemical_potentials_from_elements_at_0_K_eV": {"H": -0.71}, "in_equilibrium_with": ["H₂ gas at 1000 K and 1 bar"]}, "opposite_growth": {"chemical_potentials_from_elements_at_0_K_eV": {"H": -1.1}, "in_equilibrium_with": ["O₂ gas at 1000 K and 1 bar", "solid CdSO₄ from the Materials Project"], "adds_to_formation_energy_eV": 0.39}}, "structure": {"cell": {"a": 7.646, "b": 7.438, "c": 8.168, "beta": 122.5}, "sites": [["Cd", "4e", 0.2162, 0.2389, 0.4547], ["H", "4e", 0.2071, 0.5199, 0.6908], ["H", "4e", 0.4267, 0.0696, 0.3003], ["S", "4e", 0.2562, 0.6185, 0.2425], ["O", "4e", 0.1135, 0.7356, 0.6148], ["O", "4e", 0.1328, -0.0001, 0.7885], ["O", "4e", 0.2771, 0.098, 0.235], ["O", "4e", 0.3302, 0.5142, 0.1349], ["O", "4e", 0.4351, 0.6979, 0.4161]], "relaxed_in": "r²SCAN", "starting_structure": "a calculated one from the Materials Project"}, "ground_state": {"method": "r²SCAN", "program": "our DFT code", "energy_above_hull_meV_per_atom": 0, "magnetic_order": "none"}, "notes_on_the_results": {"notes": ["Charges from +1 to −1 were calculated, in a supercell of 108 atoms whose images lie 10.6 Å apart. There, at one mean-value k-point, away from Γ, VASP relaxed about 16 defect structures with PBEsol, and then, with r²SCAN, the best at each charge that the defect held. A relaxation stops, often at its first step in the second functional, once it is predicted to gain under 4 meV more in the first or 8 meV in the second, and that gain is counted. One that runs out of steps may have up to 50 meV left. The size correction (after Kumagai and Oba) uses a static permittivity of 6.5 to 7.8 by axis.", "Aligned by the mean electrostatic potential, HSE06's valence-band top lies 0.81 eV below r²SCAN's, and its conduction-band bottom 0.42 eV above r²SCAN's, whose gap is 4.39 eV with the supercell's settings. Unless it is said below, a deep level stays put while those edges move, so its depth changes by that edge's shift.", "The level (+1/−1) takes more than one electron at once (negative U), and there the charge 0 lies 0.49 eV higher with its electron self-trapped (and its self-interaction taken out).", "At a charge of +1, it has 1 O at 1.05 Å. At a charge of −1, it has 1 H at 0.76 Å, and one H atom has moved 1.6 Å towards it.", "The following capture's numbers are only for information, and aren't settled, since one of its two states is never stable. At a charge of 0 the defect can capture a hole from the valence-band top, which frees 4.58 eV. The atoms then move, by 4.8 amu^½ Å in mass-weighted distance, and give 1.58 eV to phonons, so the emission peaks at 3.00 eV. Of that relaxation, 0.39 eV is the correction for the cell's size, mostly for the ions' polarisation beyond it. The motion and its forces are only those within the cell. By the forces that set off that motion, the phonons' mean energy is 70 meV, and so the Huang–Rhys factor is 23. That makes the band 0.78 eV wide at half its height in the cold, and 0.84 eV at 300 K. The two states' parabolas cross 1.4 eV up, which is the classical barrier to capture without light. Any error in HSE06's gap passes into these energies. This capture is at the level (+1/0), 4.58 eV above the valence-band top and 1.05 eV below the conduction-band bottom. That isn't among the levels above, since the state at a charge of 0 misses being stable by 0.49 eV where it comes nearest. In that state the electron traps itself. 62% of its orbital is on one Cd, with 7% on one O nearby. The Cd's 6 bonds to O, of 2.25 to 2.47 Å, lengthen by between 0.18 and 0.36 Å. The Cd moves 0.18 Å relative to those neighbours.", "With the Fermi level at the valence-band top, the formation energy is 2.64 eV at a charge of 0. By these runs that charge is never stable.", "H₂ and O₂ are taken as no richer than at 1000 K and 1 bar, and all else is at 0 K. Steam and hydrogen's other gaseous compounds are counted only as solids at 0 K, so in a crystal that hydrogen reduces easily the true formation energy is higher. With the Fermi level less than 1.94 eV above the valence-band top its energy is below zero, so it would form until it had pushed the Fermi level back.", "At −1 the search also started from H₂, which this H may form by taking one of the host's protons. Where that left a charge with several likely forms, r²SCAN relaxed each, and chose among them. A lower form that none of the starts leads to isn't ruled out."]}, "run_times": {"this_property": ["Our DFT code, r²SCAN single point (36 atoms, 3×3×3 k-mesh): 8 s on 4 vCPUs (AMD EPYC).", "Our DFT code, HSE06 single point (36 atoms, 20 k-points): 95 s on 16 vCPUs (AMD EPYC).", "Our DFT code, r²SCAN single point with band energies (36 atoms, 48 k-points, bands at 4 k-points): 8 s on 16 vCPUs (AMD EPYC).", "Our DFT code, r²SCAN DFPT Γ-point phonons, permittivity and Born charges with their ground state (36 atoms, 3×3×3 k-mesh, further k-points of its own for the field's response): 82 s on 16 vCPUs (AMD EPYC).", "pydefect, finite-size charge corrections, 23 runs: 1 to 5 s each on 4 vCPUs, summing to 55 s.", "Its runs, timed or not, include those on the perfect crystal, and any on an element, but not those behind its hull of competing phases."]}}